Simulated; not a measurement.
{"formula": "ZrIrCu", "space_group": "Cmcm", "property": "plasma frequency and Fermi velocity", "method": {"name": "r²SCAN", "program": "The DFT code and BoltzTraP2 26.3.1", "known_error": "In our tests on 28 metals, its plasma frequencies missed the measured ones by 13% in the median and were mostly too high, most of all in the magnets Fe and FeSn, at 1.7 and 2.6 times the measured."}, "notes": ["BoltzTraP2 interpolated the bands from 2423 irreducible k-points. The sums over the Fermi surface are at 300 K, without spin–orbit coupling. The plasma frequency is Drude's, unscreened. All electrons are taken to have one mean free path λ, which isn't calculated. Correlations that make electrons heavier are left out."], "structure": {"cell": {"a": 4.193, "b": 9.189, "c": 5.092}, "sites": [["Zr", "4c", 0, 0.2885, 0.25], ["Ir", "4c", 0, 0.5993, 0.25], ["Cu", "4a", 0, 0, 0]], "relaxed_in": "r²SCAN", "starting_structure": "a calculated one from the Alexandria database"}, "values": {"plasma_frequency_eV": 4.1, "rms_fermi_velocity_1e5_m_per_s": 4.25, "resistivity_times_mean_free_path_1e-16_ohm_m2": 13.7, "lowest_plasma_frequency_eV": 3.82, "highest_plasma_frequency_eV": 4.24, "resistivity_times_mean_free_path_along_best_axis_1e-16_ohm_m2": 12.2, "resistivity_times_mean_free_path_along_worst_axis_1e-16_ohm_m2": 15.5}, "ground_state": {"method": "r²SCAN", "program": "dft", "energy_above_hull_meV_per_atom": 0, "magnetic_order": "none"}, "notes_on_the_results": {"notes": ["The plasma frequency is 4.24 eV along c, 4.24 along a and 3.82 along b, with a root mean square of 4.10. On their own k-mesh, these sums have 0.58 states per eV and atom at the Fermi level.", "The resistivity times λ is 12.2 × 10⁻¹⁶ Ω m² along c, 13.7 along a and 15.5 along b, with a harmonic mean of 13.7."]}, "run_times": {"this_property": ["r²SCAN single point with band energies (6 atoms, 480 k-points, bands at 136 k-points): 20 s on 4 vCPUs (AMD EPYC).", "r²SCAN single point with band energies, 7 runs (6 atoms, 480 k-points): from 7 s (bands at 352 k-points) to 15 s (bands at 1,212 k-points) on 16 vCPUs (AMD EPYC), summing to 82 s.", "BoltzTraP2, band interpolation and Boltzmann transport, 4 runs (6 atoms, 5 bands): from 6 s (136 irreducible k-points) to 30 s (2,423 irreducible k-points) on 4 vCPUs (Intel Xeon), summing to 54 s.", "Together these used 27 vCPU-minutes."]}}